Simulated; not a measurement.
{"series": "A molecule breaks one of a surface atom's bonds (the proton's relay: H₂O; the surface: Ge(100)-(2×1), with one OH and one H on each dimer, and every OH on the same side of the row; the site: 2; the bond: to *GeH (a dimer bond); the atom's end groups: (OH); the atom's bonds to the solid: 3)", "what_changes": "the etchant", "about": "These values are gathered from the members' own records, and the series may have further members that aren't given here. A pair of members is compared in the methods that have both. The methods disagree on it if two put it in opposite orders, each by more than any stated margin, and it's otherwise too close to tell if one is within that margin. Signs are counted likewise. A percentage is null where the mean size is within the margin. Agreement between methods doesn't show that they're right.", "quantities": [{"quantity": "the adsorption energy, in eV", "methods_and_checks": ["Plane-wave PAW DFT on slabs in VASP 6.6.1, with no zero-point terms. A learned potential proposed the structures, r²SCAN+rVV10 converged them, and any other method is a single point on those. Where 17 saddles from the same search were set against experiments, mostly for small molecules on silicon and metals, r²SCAN+rVV10's energy from the gas was off by 0.38 eV on average (70% of their mean size), and too low in 16. Against seven measured activation energies of eliminations from silanes, halodisilanes and germanes in the gas, r²SCAN+rVV10 with zero-point terms was off by 0.18 eV on average (8%), and missed our mark on the changes between like reactions (0.28 eV off, or about 100% of their mean size). On those molecules ωB97M-V (7%) and CCSD(T) (5%) met our marks. The highest step of one atom's removal didn't predict the measured activation energies of eight whole etches of Si and SiO₂, and missed our mark. Three of those, all by halogens or their atoms, had a stage for which no path to a stable product was found, and the other five were off by 0.8 eV on average (about 80%). These checks, and any counts of repeated searches, are from calculations in our DFT code, another code. The quickest 26 of 28 steps that were searched afresh in both codes had the same sort of outcome, though in one a search found only a part of the path. Their r²SCAN+rVV10 barriers and other energies differed by a mean 0.018 eV (under 2%), and by at most 0.05 eV but for two reaction energies (0.13 and 0.28 eV), whose searches probably found different products. The other 2 weren't compared. RPBE has no dispersion term, so can put a state that dispersion binds, as it does a large adsorbed molecule, far too high. The methods' agreement is therefore also counted without it. A value “on a cluster” is a hybrid's on the slab, corrected to the named method on a cluster that is cut from it, and so isn't independent of that hybrid's."], "members": [{"member": "HF", "note": "Its own record lists a doubt.", "r²SCAN+rVV10": -1.62, "HSE06-D3(BJ)": -1.48, "rev-vdW-DF2": -1.55, "RPBE": -0.78, "ωB97M-V on a cluster": -1.43}, {"member": "H₂O", "note": "Its own record lists a doubt.", "r²SCAN+rVV10": -1.43, "HSE06-D3(BJ)": -1.33, "rev-vdW-DF2": -1.32, "RPBE": -0.53, "ωB97M-V on a cluster": -1.31}], "agreement": {"margin": 0.03, "all methods but RPBE and ωB97M-V on a cluster": {"on_each_member's_sign": {"agree": 2, "disagree": 0}, "on_each_pair's_order": {"agree": 1, "disagree": 0}}, "all methods": {"on_each_member's_sign": {"agree": 2, "disagree": 0}, "on_each_pair's_order": {"agree": 1, "disagree": 0}}, "HSE06-D3(BJ) against r²SCAN+rVV10": {"on_each_member's_sign": {"agree": 2, "disagree": 0}, "on_each_pair's_order": {"agree": 1, "disagree": 0}, "mean_difference": 0.12, "mean_absolute_difference_as_percent_of_the_mean_size": 7.9, "mean_absolute_difference_in_changes_between_members_as_percent_of_their_mean_size": 21.1}, "rev-vdW-DF2 against r²SCAN+rVV10": {"on_each_member's_sign": {"agree": 2, "disagree": 0}, "on_each_pair's_order": {"agree": 1, "disagree": 0}, "mean_difference": 0.09, "mean_absolute_difference_as_percent_of_the_mean_size": 5.9, "mean_absolute_difference_in_changes_between_members_as_percent_of_their_mean_size": 21.1}, "RPBE against r²SCAN+rVV10": {"on_each_member's_sign": {"agree": 2, "disagree": 0}, "on_each_pair's_order": {"agree": 1, "disagree": 0}, "mean_difference": 0.87, "mean_absolute_difference_as_percent_of_the_mean_size": 57.0, "mean_absolute_difference_in_changes_between_members_as_percent_of_their_mean_size": 31.6}, "ωB97M-V on a cluster against r²SCAN+rVV10": {"on_each_member's_sign": {"agree": 2, "disagree": 0}, "on_each_pair's_order": {"agree": 1, "disagree": 0}, "mean_difference": 0.155, "mean_absolute_difference_as_percent_of_the_mean_size": 10.2, "mean_absolute_difference_in_changes_between_members_as_percent_of_their_mean_size": 36.8}}}, {"quantity": "the reaction energy, in eV", "methods_and_checks": ["Plane-wave PAW DFT on slabs in VASP 6.6.1, with no zero-point terms. A learned potential proposed the structures, r²SCAN+rVV10 converged them, and any other method is a single point on those. Where 17 saddles from the same search were set against experiments, mostly for small molecules on silicon and metals, r²SCAN+rVV10's energy from the gas was off by 0.38 eV on average (70% of their mean size), and too low in 16. Against seven measured activation energies of eliminations from silanes, halodisilanes and germanes in the gas, r²SCAN+rVV10 with zero-point terms was off by 0.18 eV on average (8%), and missed our mark on the changes between like reactions (0.28 eV off, or about 100% of their mean size). On those molecules ωB97M-V (7%) and CCSD(T) (5%) met our marks. The highest step of one atom's removal didn't predict the measured activation energies of eight whole etches of Si and SiO₂, and missed our mark. Three of those, all by halogens or their atoms, had a stage for which no path to a stable product was found, and the other five were off by 0.8 eV on average (about 80%). These checks, and any counts of repeated searches, are from calculations in our DFT code, another code. The quickest 26 of 28 steps that were searched afresh in both codes had the same sort of outcome, though in one a search found only a part of the path. Their r²SCAN+rVV10 barriers and other energies differed by a mean 0.018 eV (under 2%), and by at most 0.05 eV but for two reaction energies (0.13 and 0.28 eV), whose searches probably found different products. The other 2 weren't compared. RPBE has no dispersion term, so can put a state that dispersion binds, as it does a large adsorbed molecule, far too high. The methods' agreement is therefore also counted without it. A value “on a cluster” is a hybrid's on the slab, corrected to the named method on a cluster that is cut from it, and so isn't independent of that hybrid's."], "members": [{"member": "HF", "note": "Its own record lists a doubt. It's to the lowest product found. The path's own is -0.59 eV in r²SCAN+rVV10. ", "r²SCAN+rVV10": -0.65, "HSE06-D3(BJ)": -0.47, "rev-vdW-DF2": -0.53, "RPBE": -0.13}, {"member": "H₂O", "note": "Its own record lists a doubt.", "r²SCAN+rVV10": -0.19, "HSE06-D3(BJ)": -0.06, "rev-vdW-DF2": -0.08, "RPBE": 0.48, "ωB97M-V on a cluster": -0.18}], "agreement": {"margin": 0.03, "all methods but RPBE and ωB97M-V on a cluster": {"on_each_member's_sign": {"agree": 2, "disagree": 0}, "on_each_pair's_order": {"agree": 1, "disagree": 0}}, "all methods": {"on_each_member's_sign": {"agree": 1, "disagree": 1}, "on_each_pair's_order": {"agree": 1, "disagree": 0}}, "HSE06-D3(BJ) against r²SCAN+rVV10": {"on_each_member's_sign": {"agree": 2, "disagree": 0}, "on_each_pair's_order": {"agree": 1, "disagree": 0}, "mean_difference": 0.155, "mean_absolute_difference_as_percent_of_the_mean_size": 36.9, "mean_absolute_difference_in_changes_between_members_as_percent_of_their_mean_size": 10.9}, "rev-vdW-DF2 against r²SCAN+rVV10": {"on_each_member's_sign": {"agree": 2, "disagree": 0}, "on_each_pair's_order": {"agree": 1, "disagree": 0}, "mean_difference": 0.115, "mean_absolute_difference_as_percent_of_the_mean_size": 27.4, "mean_absolute_difference_in_changes_between_members_as_percent_of_their_mean_size": 2.2}, "RPBE against r²SCAN+rVV10": {"on_each_member's_sign": {"agree": 1, "disagree": 1}, "on_each_pair's_order": {"agree": 1, "disagree": 0}, "mean_difference": 0.595, "mean_absolute_difference_as_percent_of_the_mean_size": 141.7, "mean_absolute_difference_in_changes_between_members_as_percent_of_their_mean_size": 32.6}}}]}